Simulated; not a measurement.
{"formula": "Ni4Pt3", "space_group": "R3", "property": "magnetocrystalline anisotropy and orbital moments", "method": {"name": "r²SCAN with spin–orbit coupling, in the projected form, by second variation, summed by tetrahedra, without the spins' canting", "program": "dft", "known_error": "On 20 ferromagnetic metals in our tests, given their measured structures and orders, it had the measured easy direction for 16 and the anisotropy constant within a factor of two for 10, but another order can reverse its sign. r²SCAN has no unique form for spins that can tilt. On 60 random magnets with small cells, in the DFT code but with smearing, older PAW data and coarser k-meshes, the spin–orbit part in its multicollinear form, which we trust less, differed from the projected form's by a median of 21%, and had the other sign for 6."}, "notes": ["With so heavy an element, second variation can be a third off a self-consistent result.", "The anisotropy is for 0 K, and includes the dipolar energy. We haven't tested the orbital moments against measurements.", "An element's sites are numbered as they come in the structure.", "The remaining notes are on the crystal's structure and ground state.", "r²SCAN can give a metal moments that are too large, or that the real one lacks, and can choose the wrong order."], "values": {"anisotropy_constant_MJ_per_m3": -0.68, "anisotropy_energy_meV_per_magnetic_atom": -0.095, "easy_plane_at_right_angles_to": "c", "direction_is_clear_of_the_k_point_error": true, "field_that_turns_it_out_of_the_plane_T": 2.9, "spin_magnetisation_T": 0.58, "orbital_moments_μB": {"spins along c": {"Ni1": 0.024, "Ni2": 0.029, "Pt": 0.096}, "spins along a": {"Ni1": 0.027, "Ni2": 0.022, "Pt": 0.098}}}, "structure": {"cell": {"a": 6.931, "c": 6.494}, "sites": [["Ni", "3a", 0, 0, 0], ["Ni", "9b", 0.0463, 0.2328, 0.6748], ["Pt", "9b", 0.1426, 0.7227, 0.0058]], "relaxed_in": "r²SCAN", "starting_structure": "a calculated one from the Alexandria database"}, "ground_state": {"method": "r²SCAN", "program": "dft", "energy_above_hull_meV_per_atom": 49, "magnetic_order": "ferromagnetic"}, "notes_on_the_results": {"notes": ["Spin–orbit coupling is added to the collinear state by second variation. In r²SCAN the spin moments within atomic spheres are Ni1 0.92, Ni2 0.94, Pt 0.35 μB. The magnetic atoms are taken to be those of Ni1 and Ni2.", "The spins lie in the plane at right angles to c. Along c they cost 0.095 meV per magnetic atom more, so K = −0.68 MJ/m³, to within about 0.10 from the k-points and how they are summed.", "In meV per magnetic atom, the energy along a less that along c is made of −0.071 from spin–orbit coupling in second variation with smearing, −0.024 from removing the smearing and +0.000 from the dipolar fields between the atoms (without a sample's shape). Half the change in each element's spin–orbit energy is Ni +0.091, Pt −0.082. That splits what two elements cause together equally between them, and would add up to the first part if second order were exact. Here the shares add up to +0.009, which is far from it, so they are at best a rough guide to which element causes the anisotropy.", "Orbital moments are means over a site's atoms, projected on orthogonalised (Löwdin) atomic orbitals, in second variation, and positive where parallel to the atom's spin.", "As a magnet it has no easy axis, and so no magnetic hardness.", "The dipolar part is summed over the spin density of the run without spin–orbit coupling. It leaves out each atom's field on itself, taking an atom to be all the points that lie nearest to it.", "In its projected form, r²SCAN sees the spin density only along the direction that is being tested, so a tilt of the spins away from that direction has no exchange field. Symmetry lets the spins cant when they lie along some of these directions. The projected form leaves out the energy of that canting, which can exceed the whole anisotropy, and reverse its sign.", "By the DFT code's own check, second variation's spin–orbit part may be off even in sign, through terms of higher order in the coupling or too coarse a k-mesh.", "The finest k-mesh has 13,824 points. The directions' energies are summed on it by tetrahedra, which have no smearing but converge more slowly with the k-mesh. The density, the spin and orbital moments and the elements' shares have a Gaussian smearing of 0.1 eV. The PAW data and the cutoff, of 627 eV, are the defaults of the DFT code.", "The remaining notes are on the crystal's structure and ground state.", "Another structure of this formula, one from Alexandria in space group Immm, lies 43 meV per atom below the crystal."]}, "run_times": {"this_property": ["r²SCAN single point (7 atoms, 8×8×8 k-mesh, spin-polarised): 41 s on 8 vCPUs (Intel Xeon).", "NumPy and SciPy, dipolar sum over the spin density: 3 s on 8 vCPUs (Intel Xeon).", "r²SCAN single point with force-theorem magnetic anisotropy, continued from the converged state, 2 runs (7 atoms, 8×8×8 k-mesh, spin-polarised): 5.3 min (16×16×16 k-mesh for the non-self-consistent bands) and 14 min (24×24×24 k-mesh for the non-self-consistent bands) on 8 vCPUs (Intel Xeon).", "Together these used 2.6 vCPU-hours."]}}